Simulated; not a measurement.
{"formula": "Ba3Rh2Zn", "space_group": "P2_1/c", "property": "Bader charges", "method": {"name": "r²SCAN, with Bader's analysis of the density", "program": "our DFT code", "known_error": "In our tests on over 100 crystals, our DFT code's and VASP's mean charges of an element differed by 0.01 e in the median, and by about 0.3 e at most, in perchlorates, where our DFT code's match a calculation with all the electrons."}, "notes": ["Sites are numbered by element in the order of the structure's list, and are given only where an element's atoms differ by 0.05 e or more.", "A Bader charge is not an oxidation state: in a salt it's usually smaller, and in an alloy it also counts how the atoms share the space.", "Our own script averages the atoms' charges, and gives any maximum of the density on a bond between two like atoms of a non-metal or metalloid to those atoms.", "Electrons between the atoms, as in an electride, count as an atom's unless the density has a maximum there."], "structure": {"cell": {"a": 6.542, "b": 12.246, "c": 9.934, "beta": 109.23}, "sites": [["Ba", "4e", 0.1849, 0.2322, 0.3401], ["Ba", "4e", 0.2176, 0.5886, 0.9733], ["Ba", "4e", 0.2962, 0.5401, 0.5943], ["Rh", "4e", 0.2037, 0.519, 0.2671], ["Rh", "4e", 0.3721, 0.1433, 0.6566], ["Zn", "4e", 0.3929, 0.6958, 0.3197]], "relaxed_in": "r²SCAN", "starting_structure": "a calculated one from the Alexandria database"}, "values": {"mean_charges_e": {"Ba": 1.05, "Rh": -1.35, "Zn": -0.44}, "charges_of_unlike_sites_e": {"Rh1": -1.4, "Rh2": -1.3}, "mean_basin_volumes_Å3": {"Ba": 31.6, "Rh": 32.4, "Zn": 28.2}}, "ground_state": {"method": "r²SCAN", "program": "our DFT code", "energy_above_hull_meV_per_atom": 14, "magnetic_order": "none"}, "run_times": {"this_property": ["Our DFT code, r²SCAN single point with Bader charges (24 atoms, 120 k-points): 81 s on 16 vCPUs (Intel Xeon)."]}}